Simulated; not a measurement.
{"formula": "SrCrP2O7", "space_group": "P2_1/c", "property": "infrared spectrum", "method": {"name": "r²SCAN+U (U = 1 eV on Cr), from the harmonic vibrations at Γ and the Born charges, with those charges from Berry phases, and with the electronic permittivity in PBEsol+U (U = 2.8 eV on Cr)", "program": "dft", "known_error": "In our tests of r²SCAN on 200 measured infrared and Raman lines of 41 crystals, half of the frequencies were within 1.6% and nine in ten within 7%, soft ones worst, but no intensity was compared with a measurement; none of those tests was on a magnet."}, "notes": ["By symmetry, the optical modes are 33Ag + 33Bg, seen in Raman spectra alone; and 32Au + 31Bu, seen in infrared spectra alone.", "Only a few kinds of bond are examined in naming a mode's motion, so it may also stretch others.", "The lines are at their harmonic, transverse frequencies. Stability away from Γ wasn't calculated. Intensities are areas, averaged over directions and for a mole of the formula as it's written. A relative one has the largest as 100, and is null where symmetry forbids the line. Brackets give the direction of the field that is absorbed. Only the main shares of the kinetic energy are given.", "The remaining notes are on the crystal's structure and ground state.", "In our tests on oxides, the gap in r²SCAN with a U missed measured ones by 0.5 eV on average, and was about as often too wide as too narrow.", "r²SCAN+U can choose the wrong magnetic order, or give one to a crystal that really has none."], "caution": "Some of these results are doubtful; see the notes after them.", "values": {"infrared_active_lines": 63, "strongest_line_cm-1": 1103, "its_intensity_km_per_mol": 798, "total_intensity_km_per_mol": 7260, "highest_polar_longitudinal_frequency_cm-1": 1201, "lines": [{"frequency_cm-1": 60, "symmetry": "Ag", "relative_intensity": null, "raman_active": true, "kinetic_energy": "Sr 57%, O 23%"}, {"frequency_cm-1": 79, "symmetry": "Bg", "relative_intensity": null, "raman_active": true, "kinetic_energy": "Sr 43%, O 30%"}, {"frequency_cm-1": 91, "symmetry": "Ag", "relative_intensity": null, "raman_active": true, "kinetic_energy": "Sr 51%, O 30%"}, {"frequency_cm-1": 93, "symmetry": "Au (∥ b)", "relative_intensity": 0, "raman_active": false, "kinetic_energy": "O 43%, Cr 32%, P 18%"}, {"frequency_cm-1": 98, "symmetry": "Bu (⊥ b)", "relative_intensity": 0, "raman_active": false, "kinetic_energy": "O 48%, P 27%, Cr 20%", "motion": "shifts P₂O₇ groups"}, {"frequency_cm-1": 100, "symmetry": "Au (∥ b)", "relative_intensity": 3, "raman_active": false, "kinetic_energy": "Sr 53%, O 29%"}, {"frequency_cm-1": 103, "symmetry": "Ag", "relative_intensity": null, "raman_active": true, "kinetic_energy": "Sr 45%, O 36%"}, {"frequency_cm-1": 106, "symmetry": "Au (∥ b)", "relative_intensity": 2, "raman_active": false, "kinetic_energy": "Sr 80%"}, {"frequency_cm-1": 110, "symmetry": "Bg", "relative_intensity": null, "raman_active": true, "kinetic_energy": "O 50%, Cr 35%"}, {"frequency_cm-1": 115, "symmetry": "Ag", "relative_intensity": null, "raman_active": true, "kinetic_energy": "O 60%, P 21%, Cr 19%"}, {"frequency_cm-1": 115, "symmetry": "Bg", "relative_intensity": null, "raman_active": true, "kinetic_energy": "Sr 63%, O 28%"}, {"frequency_cm-1": 121, "symmetry": "Ag", "relative_intensity": null, "raman_active": true, "kinetic_energy": "Sr 80%"}, {"frequency_cm-1": 123, "symmetry": "Bu (⊥ b)", "relative_intensity": 5, "raman_active": false, "kinetic_energy": "Sr 66%, O 20%"}, {"frequency_cm-1": 123, "symmetry": "Au (∥ b)", "relative_intensity": 0, "raman_active": false, "kinetic_energy": "Sr 86%"}, {"frequency_cm-1": 123, "symmetry": "Bg", "relative_intensity": null, "raman_active": true, "kinetic_energy": "Sr 49%, O 32%"}, {"frequency_cm-1": 127, "symmetry": "Bu (⊥ b)", "relative_intensity": 0, "raman_active": false, "kinetic_energy": "O 52%, Cr 20%, Sr 17%"}, {"frequency_cm-1": 133, "symmetry": "Ag", "relative_intensity": null, "raman_active": true, "kinetic_energy": "O 64%, P 24%", "motion": "shifts P₂O₇ groups"}, {"frequency_cm-1": 136, "symmetry": "Bg", "relative_intensity": null, "raman_active": true, "kinetic_energy": "O 35%, Cr 29%, Sr 23%"}, {"frequency_cm-1": 137, "symmetry": "Ag", "relative_intensity": null, "raman_active": true, "kinetic_energy": "Cr 49%, Sr 32%, O 15%"}, {"frequency_cm-1": 140, "symmetry": "Au (∥ b)", "relative_intensity": 0, "raman_active": false, "kinetic_energy": "O 55%, Cr 30%"}, {"frequency_cm-1": 145, "symmetry": "Au (∥ b)", "relative_intensity": 0, "raman_active": false, "kinetic_energy": "O 73%, P 23%"}, {"frequency_cm-1": 145, "symmetry": "Bg", "relative_intensity": null, "raman_active": true, "kinetic_energy": "O 55%, Sr 24%, P 16%"}, {"frequency_cm-1": 146, "symmetry": "Bu (⊥ b)", "relative_intensity": 11, "raman_active": false, "kinetic_energy": "Sr 47%, O 45%"}, {"frequency_cm-1": 153, "symmetry": "Bu (⊥ b)", "relative_intensity": 3, "raman_active": false, "kinetic_energy": "Sr 56%, O 25%"}, {"frequency_cm-1": 157, "symmetry": "Bg", "relative_intensity": null, "raman_active": true, "kinetic_energy": "O 39%, Sr 33%, P 16%"}, {"frequency_cm-1": 169, "symmetry": "Au (∥ b)", "relative_intensity": 1, "raman_active": false, "kinetic_energy": "O 60%, Cr 23%"}, {"frequency_cm-1": 170, "symmetry": "Ag", "relative_intensity": null, "raman_active": true, "kinetic_energy": "O 67%, P 24%"}, {"frequency_cm-1": 171, "symmetry": "Bu (⊥ b)", "relative_intensity": 10, "raman_active": false, "kinetic_energy": "O 65%, Sr 26%"}, {"frequency_cm-1": 172, "symmetry": "Bu (⊥ b)", "relative_intensity": 14, "raman_active": false, "kinetic_energy": "Cr 43%, O 41%"}, {"frequency_cm-1": 173, "symmetry": "Ag", "relative_intensity": null, "raman_active": true, "kinetic_energy": "O 64%, Cr 23%"}, {"frequency_cm-1": 174, "symmetry": "Bg", "relative_intensity": null, "raman_active": true, "kinetic_energy": "O 70%, P 17%"}, {"frequency_cm-1": 175, "symmetry": "Au (∥ b)", "relative_intensity": 0, "raman_active": false, "kinetic_energy": "O 60%, Cr 20%"}, {"frequency_cm-1": 179, "symmetry": "Bg", "relative_intensity": null, "raman_active": true, "kinetic_energy": "O 55%, Cr 19%, Sr 16%"}, {"frequency_cm-1": 187, "symmetry": "Au (∥ b)", "relative_intensity": 0, "raman_active": false, "kinetic_energy": "O 75%, P 19%"}, {"frequency_cm-1": 190, "symmetry": "Ag", "relative_intensity": null, "raman_active": true, "kinetic_energy": "O 70%", "motion": "turns P₂O₇ groups"}, {"frequency_cm-1": 195, "symmetry": "Bg", "relative_intensity": null, "raman_active": true, "kinetic_energy": "O 43%, Cr 25%, Sr 20%"}, {"frequency_cm-1": 196, "symmetry": "Au (∥ b)", "relative_intensity": 7, "raman_active": false, "kinetic_energy": "O 63%, Cr 15%"}, {"frequency_cm-1": 198, "symmetry": "Bu (⊥ b)", "relative_intensity": 7, "raman_active": false, "kinetic_energy": "O 82%", "motion": "bends P₂O₇ groups"}, {"frequency_cm-1": 204, "symmetry": "Ag", "relative_intensity": null, "raman_active": true, "kinetic_energy": "O 63%, Cr 24%"}, {"frequency_cm-1": 210, "symmetry": "Bu (⊥ b)", "relative_intensity": 3, "raman_active": false, "kinetic_energy": "O 69%, P 18%", "motion": "turns P₂O₇ groups"}, {"frequency_cm-1": 213, "symmetry": "Bg", "relative_intensity": null, "raman_active": true, "kinetic_energy": "O 70%"}, {"frequency_cm-1": 215, "symmetry": "Ag", "relative_intensity": null, "raman_active": true, "kinetic_energy": "O 82%", "motion": "bends P₂O₇ groups"}, {"frequency_cm-1": 218, "symmetry": "Au (∥ b)", "relative_intensity": 0, "raman_active": false, "kinetic_energy": "O 67%, Cr 18%"}, {"frequency_cm-1": 241, "symmetry": "Bu (⊥ b)", "relative_intensity": 0, "raman_active": false, "kinetic_energy": "O 76%, Cr 21%", "motion": "bends P₂O₇ groups"}, {"frequency_cm-1": 245, "symmetry": "Bg", "relative_intensity": null, "raman_active": true, "kinetic_energy": "O 81%"}, {"frequency_cm-1": 246, "symmetry": "Bu (⊥ b)", "relative_intensity": 4, "raman_active": false, "kinetic_energy": "O 80%", "motion": "bends P₂O₇ groups"}, {"frequency_cm-1": 249, "symmetry": "Au (∥ b)", "relative_intensity": 0, "raman_active": false, "kinetic_energy": "O 75%, P 18%"}, {"frequency_cm-1": 257, "symmetry": "Bg", "relative_intensity": null, "raman_active": true, "kinetic_energy": "Cr 43%, O 43%"}, {"frequency_cm-1": 272, "symmetry": "Ag", "relative_intensity": null, "raman_active": true, "kinetic_energy": "O 51%, Cr 34%"}, {"frequency_cm-1": 278, "symmetry": "Bg", "relative_intensity": null, "raman_active": true, "kinetic_energy": "O 77%"}, {"frequency_cm-1": 291, "symmetry": "Bu (⊥ b)", "relative_intensity": 13, "raman_active": false, "kinetic_energy": "O 48%, Cr 38%"}, {"frequency_cm-1": 295, "symmetry": "Ag", "relative_intensity": null, "raman_active": true, "kinetic_energy": "O 84%", "motion": "bends P₂O₇ groups"}, {"frequency_cm-1": 309, "symmetry": "Au (∥ b)", "relative_intensity": 11, "raman_active": false, "kinetic_energy": "O 65%, Cr 32%"}, {"frequency_cm-1": 324, "symmetry": "Ag", "relative_intensity": null, "raman_active": true, "kinetic_energy": "O 76%, Cr 16%", "motion": "bends P₂O₇ groups"}, {"frequency_cm-1": 328, "symmetry": "Bg", "relative_intensity": null, "raman_active": true, "kinetic_energy": "O 83%", "motion": "bends P₂O₇ groups"}, {"frequency_cm-1": 333, "symmetry": "Bu (⊥ b)", "relative_intensity": 3, "raman_active": false, "kinetic_energy": "O 57%, Cr 36%"}, {"frequency_cm-1": 337, "symmetry": "Au (∥ b)", "relative_intensity": 2, "raman_active": false, "kinetic_energy": "O 88%", "motion": "bends P₂O₇ groups"}, {"frequency_cm-1": 339, "symmetry": "Ag", "relative_intensity": null, "raman_active": true, "kinetic_energy": "O 63%, P 19%, Cr 18%", "motion": "bends P₂O₇ groups"}, {"frequency_cm-1": 350, "symmetry": "Au (∥ b)", "relative_intensity": 0, "raman_active": false, "kinetic_energy": "O 79%", "motion": "bends P₂O₇ groups"}, {"frequency_cm-1": 360, "symmetry": "Bg", "relative_intensity": null, "raman_active": true, "kinetic_energy": "O 56%, Cr 29%", "motion": "bends P₂O₇ groups"}, {"frequency_cm-1": 365, "symmetry": "Bu (⊥ b)", "relative_intensity": 0, "raman_active": false, "kinetic_energy": "O 80%, P 17%", "motion": "bends P₂O₇ groups"}, {"frequency_cm-1": 366, "symmetry": "Au (∥ b)", "relative_intensity": 8, "raman_active": false, "kinetic_energy": "O 52%, Cr 38%", "motion": "stretches Cr–O"}, {"frequency_cm-1": 370, "symmetry": "Bu (⊥ b)", "relative_intensity": 5, "raman_active": false, "kinetic_energy": "O 74%", "motion": "bends P₂O₇ groups"}, {"frequency_cm-1": 388, "symmetry": "Bg", "relative_intensity": null, "raman_active": true, "kinetic_energy": "O 80%", "motion": "bends P₂O₇ groups"}, {"frequency_cm-1": 389, "symmetry": "Ag", "relative_intensity": null, "raman_active": true, "kinetic_energy": "O 84%", "motion": "bends P₂O₇ groups"}, {"frequency_cm-1": 390, "symmetry": "Au (∥ b)", "relative_intensity": 4, "raman_active": false, "kinetic_energy": "O 73%", "motion": "bends P₂O₇ groups"}, {"frequency_cm-1": 396, "symmetry": "Ag", "relative_intensity": null, "raman_active": true, "kinetic_energy": "O 74%, Cr 19%", "motion": "bends P₂O₇ groups"}, {"frequency_cm-1": 406, "symmetry": "Bg", "relative_intensity": null, "raman_active": true, "kinetic_energy": "O 78%", "motion": "bends P₂O₇ groups"}, {"frequency_cm-1": 406, "symmetry": "Bu (⊥ b)", "relative_intensity": 1, "raman_active": false, "kinetic_energy": "O 84%", "motion": "bends P₂O₇ groups"}, {"frequency_cm-1": 421, "symmetry": "Au (∥ b)", "relative_intensity": 2, "raman_active": false, "kinetic_energy": "O 93%", "motion": "bends P₂O₇ groups"}, {"frequency_cm-1": 424, "symmetry": "Bu (⊥ b)", "relative_intensity": 3, "raman_active": false, "kinetic_energy": "O 84%", "motion": "bends P₂O₇ groups"}, {"frequency_cm-1": 433, "symmetry": "Ag", "relative_intensity": null, "raman_active": true, "kinetic_energy": "O 94%", "motion": "bends P₂O₇ groups"}, {"frequency_cm-1": 436, "symmetry": "Bg", "relative_intensity": null, "raman_active": true, "kinetic_energy": "O 89%", "motion": "bends P₂O₇ groups"}, {"frequency_cm-1": 488, "symmetry": "Ag", "relative_intensity": null, "raman_active": true, "kinetic_energy": "O 88%", "motion": "bends P₂O₇ groups"}, {"frequency_cm-1": 490, "symmetry": "Bu (⊥ b)", "relative_intensity": 11, "raman_active": false, "kinetic_energy": "O 91%", "motion": "bends P₂O₇ groups"}, {"frequency_cm-1": 495, "symmetry": "Bg", "relative_intensity": null, "raman_active": true, "kinetic_energy": "O 91%", "motion": "bends P₂O₇ groups"}, {"frequency_cm-1": 495, "symmetry": "Au (∥ b)", "relative_intensity": 23, "raman_active": false, "kinetic_energy": "O 86%", "motion": "bends P₂O₇ groups"}, {"frequency_cm-1": 513, "symmetry": "Bu (⊥ b)", "relative_intensity": 41, "raman_active": false, "kinetic_energy": "O 61%, P 38%", "motion": "bends P₂O₇ groups"}, {"frequency_cm-1": 520, "symmetry": "Au (∥ b)", "relative_intensity": 24, "raman_active": false, "kinetic_energy": "O 61%, P 38%", "motion": "bends P₂O₇ groups"}, {"frequency_cm-1": 527, "symmetry": "Bg", "relative_intensity": null, "raman_active": true, "kinetic_energy": "O 76%, P 24%", "motion": "bends P₂O₇ groups"}, {"frequency_cm-1": 528, "symmetry": "Ag", "relative_intensity": null, "raman_active": true, "kinetic_energy": "O 66%, P 33%", "motion": "bends P₂O₇ groups"}, {"frequency_cm-1": 534, "symmetry": "Ag", "relative_intensity": null, "raman_active": true, "kinetic_energy": "O 74%, P 26%", "motion": "bends P₂O₇ groups"}, {"frequency_cm-1": 536, "symmetry": "Au (∥ b)", "relative_intensity": 19, "raman_active": false, "kinetic_energy": "O 76%, P 23%", "motion": "bends P₂O₇ groups"}, {"frequency_cm-1": 537, "symmetry": "Bu (⊥ b)", "relative_intensity": 18, "raman_active": false, "kinetic_energy": "O 76%, P 24%", "motion": "bends P₂O₇ groups"}, {"frequency_cm-1": 538, "symmetry": "Bg", "relative_intensity": null, "raman_active": true, "kinetic_energy": "O 82%, P 18%", "motion": "bends P₂O₇ groups"}, {"frequency_cm-1": 556, "symmetry": "Bu (⊥ b)", "relative_intensity": 1, "raman_active": false, "kinetic_energy": "O 77%, P 19%", "motion": "bends P₂O₇ groups"}, {"frequency_cm-1": 556, "symmetry": "Au (∥ b)", "relative_intensity": 0, "raman_active": false, "kinetic_energy": "O 85%", "motion": "bends P₂O₇ groups"}, {"frequency_cm-1": 557, "symmetry": "Ag", "relative_intensity": null, "raman_active": true, "kinetic_energy": "O 74%, P 21%", "motion": "bends P₂O₇ groups"}, {"frequency_cm-1": 574, "symmetry": "Bg", "relative_intensity": null, "raman_active": true, "kinetic_energy": "O 71%, P 27%", "motion": "bends P₂O₇ groups"}, {"frequency_cm-1": 590, "symmetry": "Bu (⊥ b)", "relative_intensity": 12, "raman_active": false, "kinetic_energy": "O 80%, P 18%", "motion": "bends P₂O₇ groups"}, {"frequency_cm-1": 593, "symmetry": "Ag", "relative_intensity": null, "raman_active": true, "kinetic_energy": "O 80%, P 19%", "motion": "bends P₂O₇ groups"}, {"frequency_cm-1": 594, "symmetry": "Au (∥ b)", "relative_intensity": 0, "raman_active": false, "kinetic_energy": "O 76%, P 20%", "motion": "bends P₂O₇ groups"}, {"frequency_cm-1": 597, "symmetry": "Bg", "relative_intensity": null, "raman_active": true, "kinetic_energy": "O 77%, P 18%", "motion": "bends P₂O₇ groups"}, {"frequency_cm-1": 622, "symmetry": "Ag", "relative_intensity": null, "raman_active": true, "kinetic_energy": "O 73%, P 23%", "motion": "bends P₂O₇ groups"}, {"frequency_cm-1": 628, "symmetry": "Au (∥ b)", "relative_intensity": 0, "raman_active": false, "kinetic_energy": "O 73%, P 24%", "motion": "bends P₂O₇ groups"}, {"frequency_cm-1": 635, "symmetry": "Bu (⊥ b)", "relative_intensity": 4, "raman_active": false, "kinetic_energy": "O 77%, P 19%", "motion": "bends P₂O₇ groups"}, {"frequency_cm-1": 638, "symmetry": "Bg", "relative_intensity": null, "raman_active": true, "kinetic_energy": "O 74%, P 21%", "motion": "bends P₂O₇ groups"}, {"frequency_cm-1": 738, "symmetry": "Bu (⊥ b)", "relative_intensity": 10, "raman_active": false, "kinetic_energy": "O 51%, P 49%", "motion": "stretches P–O symmetrically"}, {"frequency_cm-1": 740, "symmetry": "Au (∥ b)", "relative_intensity": 9, "raman_active": false, "kinetic_energy": "O 55%, P 45%", "motion": "stretches P–O symmetrically"}, {"frequency_cm-1": 758, "symmetry": "Bg", "relative_intensity": null, "raman_active": true, "kinetic_energy": "O 58%, P 42%", "motion": "stretches P–O symmetrically"}, {"frequency_cm-1": 759, "symmetry": "Ag", "relative_intensity": null, "raman_active": true, "kinetic_energy": "O 57%, P 42%", "motion": "stretches P–O symmetrically"}, {"frequency_cm-1": 929, "symmetry": "Bu (⊥ b)", "relative_intensity": 55, "raman_active": false, "kinetic_energy": "O 80%, P 20%", "motion": "stretches P–O"}, {"frequency_cm-1": 931, "symmetry": "Ag", "relative_intensity": null, "raman_active": true, "kinetic_energy": "O 78%, P 22%", "motion": "stretches P–O"}, {"frequency_cm-1": 940, "symmetry": "Au (∥ b)", "relative_intensity": 94, "raman_active": false, "kinetic_energy": "O 80%, P 20%", "motion": "stretches P–O"}, {"frequency_cm-1": 952, "symmetry": "Bg", "relative_intensity": null, "raman_active": true, "kinetic_energy": "O 77%, P 23%", "motion": "stretches P–O"}, {"frequency_cm-1": 993, "symmetry": "Ag", "relative_intensity": null, "raman_active": true, "kinetic_energy": "O 93%", "motion": "stretches P–O"}, {"frequency_cm-1": 996, "symmetry": "Bg", "relative_intensity": null, "raman_active": true, "kinetic_energy": "O 92%", "motion": "stretches P–O antisymmetrically"}, {"frequency_cm-1": 1000, "symmetry": "Bu (⊥ b)", "relative_intensity": 20, "raman_active": false, "kinetic_energy": "O 95%", "motion": "stretches P–O"}, {"frequency_cm-1": 1002, "symmetry": "Au (∥ b)", "relative_intensity": 30, "raman_active": false, "kinetic_energy": "O 93%", "motion": "stretches P–O"}, {"frequency_cm-1": 1019, "symmetry": "Au (∥ b)", "relative_intensity": 6, "raman_active": false, "kinetic_energy": "O 71%, P 29%", "motion": "stretches P–O"}, {"frequency_cm-1": 1021, "symmetry": "Bu (⊥ b)", "relative_intensity": 47, "raman_active": false, "kinetic_energy": "O 75%, P 25%", "motion": "stretches P–O"}, {"frequency_cm-1": 1033, "symmetry": "Ag", "relative_intensity": null, "raman_active": true, "kinetic_energy": "O 62%, P 38%", "motion": "stretches P–O"}, {"frequency_cm-1": 1037, "symmetry": "Bg", "relative_intensity": null, "raman_active": true, "kinetic_energy": "O 60%, P 40%", "motion": "stretches P–O antisymmetrically"}, {"frequency_cm-1": 1044, "symmetry": "Ag", "relative_intensity": null, "raman_active": true, "kinetic_energy": "O 63%, P 37%", "motion": "stretches P–O"}, {"frequency_cm-1": 1049, "symmetry": "Bg", "relative_intensity": null, "raman_active": true, "kinetic_energy": "O 69%, P 31%", "motion": "stretches P–O"}, {"frequency_cm-1": 1049, "symmetry": "Bu (⊥ b)", "relative_intensity": 81, "raman_active": false, "kinetic_energy": "O 59%, P 41%", "motion": "stretches P–O antisymmetrically"}, {"frequency_cm-1": 1061, "symmetry": "Au (∥ b)", "relative_intensity": 15, "raman_active": false, "kinetic_energy": "O 60%, P 40%", "motion": "stretches P–O antisymmetrically"}, {"frequency_cm-1": 1084, "symmetry": "Ag", "relative_intensity": null, "raman_active": true, "kinetic_energy": "O 68%, P 32%", "motion": "stretches P–O"}, {"frequency_cm-1": 1090, "symmetry": "Au (∥ b)", "relative_intensity": 30, "raman_active": false, "kinetic_energy": "O 66%, P 34%", "motion": "stretches P–O"}, {"frequency_cm-1": 1096, "symmetry": "Bg", "relative_intensity": null, "raman_active": true, "kinetic_energy": "O 62%, P 38%", "motion": "stretches P–O antisymmetrically"}, {"frequency_cm-1": 1103, "symmetry": "Bu (⊥ b)", "relative_intensity": 100, "raman_active": false, "kinetic_energy": "O 60%, P 40%", "motion": "stretches P–O antisymmetrically"}, {"frequency_cm-1": 1134, "symmetry": "Ag", "relative_intensity": null, "raman_active": true, "kinetic_energy": "O 58%, P 42%", "motion": "stretches P–O antisymmetrically"}, {"frequency_cm-1": 1137, "symmetry": "Bg", "relative_intensity": null, "raman_active": true, "kinetic_energy": "O 58%, P 42%", "motion": "stretches P–O antisymmetrically"}, {"frequency_cm-1": 1139, "symmetry": "Bu (⊥ b)", "relative_intensity": 73, "raman_active": false, "kinetic_energy": "O 57%, P 43%", "motion": "stretches P–O antisymmetrically"}, {"frequency_cm-1": 1149, "symmetry": "Ag", "relative_intensity": null, "raman_active": true, "kinetic_energy": "O 59%, P 41%", "motion": "stretches P–O antisymmetrically"}, {"frequency_cm-1": 1151, "symmetry": "Au (∥ b)", "relative_intensity": 47, "raman_active": false, "kinetic_energy": "O 59%, P 41%", "motion": "stretches P–O antisymmetrically"}, {"frequency_cm-1": 1174, "symmetry": "Bg", "relative_intensity": null, "raman_active": true, "kinetic_energy": "O 59%, P 41%", "motion": "stretches P–O antisymmetrically"}, {"frequency_cm-1": 1178, "symmetry": "Bu (⊥ b)", "relative_intensity": 14, "raman_active": false, "kinetic_energy": "O 60%, P 40%", "motion": "stretches P–O antisymmetrically"}, {"frequency_cm-1": 1193, "symmetry": "Au (∥ b)", "relative_intensity": 3, "raman_active": false, "kinetic_energy": "O 56%, P 44%", "motion": "stretches P–O antisymmetrically"}]}, "structure": {"cell": {"a": 5.441, "b": 8.302, "c": 13.639, "beta": 113.18}, "sites": [["Sr", "4e", 0.0081, 0.1574, 0.2215], ["Cr", "4e", 0.3206, 0.6448, 0.6108], ["P", "4e", 0.3285, 0.1973, 0.0141], ["P", "4e", 0.4072, 0.0389, 0.6612], ["O", "4e", 0.1244, 0.1815, 0.9013], ["O", "4e", 0.1842, 0.0616, 0.6995], ["O", "4e", 0.2577, 0.099, 0.0948], ["O", "4e", 0.3149, 0.1165, 0.5448], ["O", "4e", 0.3337, 0.6237, 0.7663], ["O", "4e", 0.3822, 0.6645, 0.472], ["O", "4e", 0.4748, 0.6351, 0.1498]], "relaxed_in": "r²SCAN+U (U = 1 eV on Cr)", "starting_structure": "a measured one from the Crystallography Open Database"}, "ground_state": {"method": "r²SCAN+U", "program": "dft", "energy_above_hull_meV_per_atom": 0, "magnetic_order": "antiferromagnetic"}, "notes_on_the_results": {"notes": ["HSE06 gave no electronic permittivity. One of its runs stopped before its end. So PBEsol stood in for HSE06, with a U of 2.8 eV on Cr. In our tests PBEsol+U's value was 8 to 34% above HSE06's in seven magnets, and 81% in one with a narrow gap, so it doesn't compare well with another crystal's in HSE06.", "The second strongest line, at 940 cm⁻¹, is 94% as strong as the strongest, so a small error could make them change places.", "The Born charges, as means over directions and each element's atoms, are 2.59 for Sr, 2.19 for Cr, 3.57 for P and −1.70 for O. A line's dipole needn't follow from the mean Born charges, since their principal values run from 1.66 to 2.53 for Cr and from −3.31 to −0.86 for O."]}, "run_times": {"this_property": ["r²SCAN+U finite-difference Γ-point phonons with their ground state (88 atoms, 18 k-points, spin-polarised): 72 min on 16 vCPUs (AMD EPYC).", "r²SCAN+U single point with Berry-phase polarisation, 67 runs (88 atoms, 36 k-points, spin-polarised): 65 s to 7.0 min each on 16 vCPUs (AMD EPYC), summing to 3.9 h.", "HSE06 single point, unfinished (88 atoms, 9 k-points, spin-polarised): 5.0 h on 16 vCPUs (AMD EPYC).", "PBEsol+U single point, 2 runs (88 atoms, 12 k-points, spin-polarised): 62 to 75 s each on 4 vCPUs.", "PBEsol+U single point (88 atoms, 36 k-points, spin-polarised): 53 s on 16 vCPUs (AMD EPYC).", "PBEsol+U search for the lowest filling of the orbitals (88 atoms, 4 k-points, spin-polarised, light settings): 19 min on 4 vCPUs (AMD EPYC 7R43).", "PBEsol+U single point with band energies, 2 runs (88 atoms, 36 k-points, spin-polarised): 58 s (bands at 6 k-points) and 1.7 min (bands at 34 k-points) on 16 vCPUs (AMD EPYC).", "PBEsol+U DFPT permittivity and Born charges with their ground state (88 atoms, 18 k-points, further k-points of its own for the field's response, spin-polarised): 3.8 min on 16 vCPUs (AMD EPYC).", "Together these used 165 vCPU-hours."]}}